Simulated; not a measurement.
{"material": "amorphous B₀.₉Y₀.₁O₁.₅ on InSb", "family": "amorphous insulators on silicon, germanium and other cubic channels", "design": {"channel": "InSb", "host": "B", "guest": "Y", "share": 0.1, "nitrogen": 0}, "what": "one periodic stack of amorphous B₀.₉Y₀.₁O₁.₅ and InSb(001), with two interfaces", "formula": "In48Y9B81O147Sb40", "method": "A stack is periodic, with two abrupt interfaces on InSb(001), and has no native oxide, interlayer, hydrogen or fixed charge. Both of the channel's faces end in In. The insulator has just enough extra anions to take the electrons of the faces' cut bonds. The insulator was melted and quenched between the faces by the learned potential PET-MAD, with every mass set to 25 u, under restraints that keep the channel whole, its back bonds free of anions, the anions apart and the film unpolarised. Then r²SCAN relaxed it for up to about eight steps at one k-point, with the channel's inner planes held, and lined up the two sides by the potentials at their atoms. The insulator's edges are medians over 6 cells of the glass alone, which PET-MAD quenched and r²SCAN relaxed. They are from PBE0 with 1/ε∞ of exact exchange, in one snapshot of PET-MAD's zero-point and 300 K vibrations. The channel's edges are HSE06's at r²SCAN's lattice, with the valence edge raised as spin–orbit coupling raises r²SCAN's. The code is our DFT code, but for the channel's lattice and spin–orbit shift and the glass's ε∞, which are VASP's.", "check_against_measurements": {"summary": "This method failed its check, against internal photoemission from one group on 12 channels and photoemission from seven groups on silicon. Between channels, a change in the insulator's conduction edge over the channel's valence edge was 0.68 eV off (root mean square), where 0.5 was allowed and predicting no change gives 0.70. A change of insulator was 0.69 eV off for electrons, against 0.64, and 0.87 for holes, against 0.92. Without silica, both were about twice as far off as predicting no change. Against internal photoemission, the conduction edges of insulators other than silica lay 0.5 eV too low on silicon, on average, and 0.5 eV too high on germanium. Barriers for holes were 0.7 eV too high on average, and Al₂O₃'s and HfO₂'s on silicon 0.9 to 2.3 eV too high. Nine of the alloy channels weren't compared, SiGe among them. The channel's gap, which the barrier for electrons subtracts, is unchecked, as are the density, the permittivity and the bonds.", "properties": {}}, "caveats": ["The potential feels no long-range field, and it sets where the ions near the interface end up, and so the interface's dipole. Melting eight pairs again in r²SCAN moved their mean barriers by up to 0.7 eV, and the standard errors leave that out.", "A stack has a gap if r²SCAN gives it over 0.3 eV at its one k-point. The others are averaged in, and the mean is unsound if they are the majority.", "By our own rule, a cell is partly crystallised if its cations' strongest Bragg peak is over half a perfect crystal's. Glassy ones have 0.15 to 0.4 of it, and some lie between.", "The hybrid's gaps of these glasses can miss those of real films by about 2 eV either way. Silica's is 9.9 eV against a measured 8.9 (Afanas'ev and Stesmans, 2000)."], "caution": "Some of these results are doubtful; see the notes after them.", "this_stack": {"electron_barrier_ev": 4.514, "hole_barrier_ev": 4.677, "r2scan_gap_at_one_k_point_ev": 1.128}, "mean_of_all_stacks": {"electron_barrier_ev": 4.911, "hole_barrier_ev": 4.281, "percent_with_a_gap": 100.0}, "partly_crystallised": false, "strongest_bragg_peak_of_the_cations": 0.119, "mean_atom_of_the_channel_faces": {"bonds_to_insulator_anions": 2.5, "bonds_to_insulator_cations": 0.0, "bonds_along_the_face": 0.0, "share_with_under_four_bonds": 0.0}, "largest_force_left_ev_angstrom": 0.139, "quench_ps": 15.0, "structure_from_learned_potential": {"lattice_angstrom": [[13.113, 0.0, 0.0], [0.0, 13.113, 0.0], [0.0, 0.0, 36.163]], "sites_fractional": [["In", 0.9993, 0.9958, 0.4486], ["In", 0.2546, 0.2208, 0.4353], ["In", 0.0349, 0.5354, 0.4469], ["In", 0.2611, 0.7509, 0.4518], ["In", 0.5158, 0.9522, 0.4439], ["In", 0.7449, 0.2473, 0.4642], ["In", 0.4759, 0.4905, 0.4485], ["In", 0.8062, 0.6661, 0.4693], ["Sb", 0.1271, 0.3737, 0.4065], ["Sb", 0.4001, 0.1047, 0.402], ["Sb", 0.129, 0.8724, 0.4057], ["Sb", 0.3762, 0.6309, 0.4035], ["Sb", 0.6285, 0.3729, 0.4129], ["Sb", 0.8634, 0.1279, 0.411], ["Sb", 0.6587, 0.8394, 0.4089], ["Sb", 0.8847, 0.6206, 0.4005], ["In", 0.9942, 0.2482, 0.3636], ["In", 0.2512, 0.0007, 0.3613], ["In", 0.0035, 0.7561, 0.3602], ["In", 0.2496, 0.5005, 0.3618], ["In", 0.5057, 0.2537, 0.3625], ["In", 0.7423, 0.9937, 0.364], ["In", 0.5092, 0.7599, 0.362], ["In", 0.7474, 0.4956, 0.3626], ["Sb", 0.125, 0.125, 0.3173], ["Sb", 0.375, 0.375, 0.3173], ["Sb", 0.125, 0.625, 0.3173], ["Sb", 0.375, 0.875, 0.3173], ["Sb", 0.625, 0.125, 0.3173], ["Sb", 0.875, 0.375, 0.3173], ["Sb", 0.625, 0.625, 0.3173], ["Sb", 0.875, 0.875, 0.3173], ["In", 0.0, 0.0, 0.272], ["In", 0.25, 0.25, 0.272], ["In", 0.0, 0.5, 0.272], ["In", 0.25, 0.75, 0.272], ["In", 0.5, 0.0, 0.272], ["In", 0.75, 0.25, 0.272], ["In", 0.5, 0.5, 0.272], ["In", 0.75, 0.75, 0.272], ["Sb", 0.125, 0.375, 0.2266], ["Sb", 0.375, 0.125, 0.2266], ["Sb", 0.125, 0.875, 0.2266], ["Sb", 0.375, 0.625, 0.2266], ["Sb", 0.625, 0.375, 0.2266], ["Sb", 0.875, 0.125, 0.2266], ["Sb", 0.625, 0.875, 0.2266], ["Sb", 0.875, 0.625, 0.2266], ["In", 0.0, 0.25, 0.1813], ["In", 0.25, 0.0, 0.1813], ["In", 0.0, 0.75, 0.1813], ["In", 0.25, 0.5, 0.1813], ["In", 0.5, 0.25, 0.1813], ["In", 0.75, 0.0, 0.1813], ["In", 0.5, 0.75, 0.1813], ["In", 0.75, 0.5, 0.1813], ["Sb", 0.125, 0.125, 0.136], ["Sb", 0.375, 0.375, 0.136], ["Sb", 0.125, 0.625, 0.136], ["Sb", 0.375, 0.875, 0.136], ["Sb", 0.625, 0.125, 0.136], ["Sb", 0.875, 0.375, 0.136], ["Sb", 0.625, 0.625, 0.136], ["Sb", 0.875, 0.875, 0.136], ["In", 0.9991, 0.0016, 0.088], ["In", 0.2528, 0.247, 0.0906], ["In", 0.006, 0.4939, 0.0927], ["In", 0.2493, 0.751, 0.0897], ["In", 0.5006, 0.9982, 0.0913], ["In", 0.7544, 0.2466, 0.0904], ["In", 0.4995, 0.4983, 0.0916], ["In", 0.7534, 0.7513, 0.0914], ["Sb", 0.1481, 0.3929, 0.0482], ["Sb", 0.3635, 0.1058, 0.0466], ["Sb", 0.1193, 0.8659, 0.042], ["Sb", 0.3778, 0.624, 0.0478], ["Sb", 0.6238, 0.3705, 0.0488], ["Sb", 0.8897, 0.1436, 0.042], ["Sb", 0.6398, 0.8875, 0.0471], ["Sb", 0.8785, 0.618, 0.0498], ["In", 0.0271, 0.2804, 0.0007], ["In", 0.2546, 0.9732, 0.9951], ["In", 0.0329, 0.6936, 0.0026], ["In", 0.276, 0.4978, 0.9924], ["In", 0.5063, 0.2244, 0.0103], ["In", 0.7707, 0.0079, 0.0007], ["In", 0.5378, 0.7301, 0.0127], ["In", 0.7314, 0.515, 0.0065], ["O", 0.2207, 0.2107, 0.819], ["B", 0.1504, 0.3701, 0.6242], ["B", 0.8332, 0.5639, 0.5993], ["Y", 0.54, 0.5933, 0.9345], ["O", 0.7218, 0.7397, 0.8491], ["O", 0.9092, 0.8938, 0.8531], ["O", 0.8783, 0.9773, 0.6335], ["O", 0.9995, 0.6574, 0.6718], ["B", 0.1267, 0.8278, 0.9101], ["Y", 0.4074, 0.3565, 0.7776], ["O", 0.0838, 0.8315, 0.8055], ["B", 0.2038, 0.9794, 0.8803], ["B", 0.7811, 0.4122, 0.8748], ["O", 0.7336, 0.8823, 0.6527], ["B", 0.8197, 0.7423, 0.5729], ["O", 0.4208, 0.4849, 0.965], ["B", 0.611, 0.6401, 0.6514], ["B", 0.3035, 0.3765, 0.4847], ["O", 0.3616, 0.3799, 0.4536], ["O", 0.2241, 0.9015, 0.4912], ["O", 0.5421, 0.1695, 0.7662], ["O", 0.8801, 0.8838, 0.9179], ["B", 0.6176, 0.1049, 0.7524], ["B", 0.1902, 0.1278, 0.6949], ["O", 0.4186, 0.8919, 0.7094], ["O", 0.9886, 0.3879, 0.9617], ["O", 0.1162, 0.1596, 0.9837], ["Y", 0.5867, 0.8288, 0.8705], ["O", 0.3985, 0.4283, 0.8293], ["O", 0.6844, 0.5989, 0.9101], ["O", 0.4281, 0.098, 0.6137], ["Y", 0.2452, 0.4763, 0.5644], ["B", 0.3309, 0.8455, 0.7025], ["O", 0.4774, 0.742, 0.9584], ["O", 0.1784, 0.8889, 0.6175], ["B", 0.8482, 0.2018, 0.594], ["B", 0.1721, 0.4066, 0.7455], ["O", 0.9564, 0.5674, 0.9558], ["O", 0.2902, 0.7599, 0.7184], ["O", 0.928, 0.9183, 0.5032], ["O", 0.9488, 0.734, 0.4922], ["B", 0.7845, 0.1787, 0.532], ["O", 0.8176, 0.4515, 0.9657], ["B", 0.458, 0.1221, 0.5797], ["B", 0.0782, 0.245, 0.5813], ["B", 0.0529, 0.7294, 0.4921], ["B", 0.1603, 0.7834, 0.8232], ["B", 0.3376, 0.6937, 0.5372], ["O", 0.8055, 0.5128, 0.8712], ["B", 0.3856, 0.9525, 0.8683], ["O", 0.7422, 0.7106, 0.7808], ["O", 0.2066, 0.8876, 0.9005], ["B", 0.1877, 0.8598, 0.6541], ["O", 0.9617, 0.2114, 0.8642], ["B", 0.4474, 0.2658, 0.6673], ["B", 0.4877, 0.6856, 0.5656], ["B", 0.4694, 0.1242, 0.7884], ["O", 0.4035, 0.8511, 0.8583], ["O", 0.3846, 0.1841, 0.7943], ["O", 0.979, 0.9771, 0.7991], ["O", 0.6223, 0.5925, 0.7599], ["B", 0.9117, 0.9722, 0.8283], ["B", 0.468, 0.3954, 0.9562], ["O", 0.4174, 0.1701, 0.8901], ["B", 0.7841, 0.972, 0.6518], ["B", 0.9901, 0.9763, 0.5265], ["B", 0.7859, 0.0777, 0.861], ["O", 0.1366, 0.5419, 0.8742], ["O", 0.6345, 0.0131, 0.7692], ["O", 0.1188, 0.1633, 0.6], ["B", 0.2, 0.8267, 0.5205], ["B", 0.4422, 0.8202, 0.6107], ["O", 0.1347, 0.7578, 0.9384], ["O", 0.7521, 0.0562, 0.6701], ["O", 0.093, 0.4198, 0.7703], ["O", 0.5527, 0.2862, 0.8884], ["O", 0.1004, 0.3978, 0.8355], ["B", 0.2503, 0.8646, 0.5892], ["O", 0.0373, 0.833, 0.8919], ["O", 0.1206, 0.3075, 0.653], ["O", 0.87, 0.2233, 0.5138], ["O", 0.844, 0.3445, 0.8585], ["B", 0.1839, 0.1517, 0.9558], ["B", 0.7761, 0.5866, 0.8964], ["O", 0.7014, 0.1723, 0.511], ["Y", 0.1194, 0.202, 0.8658], ["B", 0.1867, 0.3348, 0.9292], ["B", 0.9494, 0.2785, 0.5299], ["B", 0.2532, 0.2223, 0.525], ["B", 0.1275, 0.6036, 0.8432], ["O", 0.1424, 0.1222, 0.4597], ["B", 0.7759, 0.3716, 0.5953], ["O", 0.1471, 0.3667, 0.8948], ["O", 0.9149, 0.5241, 0.4856], ["O", 0.4987, 0.7372, 0.5979], ["O", 0.2185, 0.3909, 0.9565], ["O", 0.6212, 0.6133, 0.9885], ["O", 0.6964, 0.5637, 0.4855], ["O", 0.0563, 0.7073, 0.5961], ["O", 0.2592, 0.446, 0.5048], ["B", 0.9421, 0.8702, 0.8875], ["O", 0.49, 0.0514, 0.5546], ["Y", 0.5527, 0.4305, 0.6033], ["B", 0.0633, 0.9234, 0.7893], ["B", 0.1313, 0.1044, 0.4962], ["O", 0.56, 0.4152, 0.9351], ["B", 0.1, 0.459, 0.8044], ["B", 0.6566, 0.6896, 0.7558], ["O", 0.1208, 0.9588, 0.76], ["B", 0.3976, 0.4378, 0.8654], ["O", 0.5344, 0.4355, 0.7571], ["O", 0.103, 0.8076, 0.6665], ["O", 0.097, 0.7947, 0.516], ["O", 0.6705, 0.1309, 0.7215], ["O", 0.3495, 0.6273, 0.6801], ["B", 0.7591, 0.7817, 0.6344], ["B", 0.8871, 0.4408, 0.5047], ["O", 0.1406, 0.7045, 0.847], ["O", 0.7129, 0.0448, 0.9433], ["O", 0.5781, 0.0144, 0.6838], ["B", 0.1192, 0.1141, 0.6324], ["O", 0.6826, 0.3378, 0.6016], ["O", 0.8616, 0.8871, 0.9836], ["B", 0.5711, 0.974, 0.7969], ["O", 0.2744, 0.8874, 0.6719], ["O", 0.4445, 0.3005, 0.9661], ["B", 0.4246, 0.6323, 0.8685], ["B", 0.702, 0.4838, 0.5082], ["O", 0.2551, 0.0613, 0.7831], ["O", 0.5424, 0.1023, 0.9305], ["B", 0.281, 0.151, 0.8003], ["O", 0.4697, 0.9941, 0.8858], ["B", 0.6644, 0.0669, 0.6914], ["O", 0.8328, 0.6387, 0.5724], ["B", 0.2084, 0.6964, 0.9532], ["B", 0.0908, 0.7039, 0.6762], ["B", 0.9368, 0.066, 0.6319], ["B", 0.1272, 0.4394, 0.8693], ["Y", 0.5815, 0.8399, 0.6856], ["O", 0.7844, 0.7965, 0.4986], ["O", 0.4761, 0.5463, 0.5007], ["B", 0.6062, 0.3602, 0.9065], ["O", 0.7983, 0.4727, 0.5886], ["O", 0.2473, 0.0714, 0.9514], ["O", 0.5401, 0.0213, 0.4928], ["O", 0.1077, 0.5628, 0.8092], ["O", 0.1724, 0.6488, 0.6875], ["O", 0.4793, 0.3397, 0.6486], ["O", 0.479, 0.8799, 0.6373], ["B", 0.1405, 0.3103, 0.6898], ["O", 0.3077, 0.6258, 0.5621], ["O", 0.9334, 0.742, 0.9563], ["Y", 0.9959, 0.8617, 0.6026], ["O", 0.4156, 0.1926, 0.6871], ["O", 0.412, 0.5332, 0.8826], ["B", 0.1973, 0.0269, 0.7548], ["O", 0.7257, 0.0044, 0.8778], ["B", 0.5398, 0.5354, 0.5285], ["O", 0.4809, 0.0312, 0.8036], ["B", 0.8821, 0.8153, 0.5122], ["O", 0.4687, 0.5722, 0.7236], ["B", 0.5442, 0.5317, 0.7467], ["O", 0.1562, 0.2179, 0.7084], ["B", 0.469, 0.0246, 0.519], ["O", 0.8708, 0.7601, 0.6436], ["O", 0.4371, 0.7288, 0.5361], ["O", 0.2084, 0.8701, 0.556], ["O", 0.1035, 0.3424, 0.5899], ["O", 0.1071, 0.6681, 0.4677], ["B", 0.2702, 0.6763, 0.6961], ["O", 0.9982, 0.9775, 0.5626], ["O", 0.3485, 0.8591, 0.9761], ["O", 0.6236, 0.1297, 0.9888], ["O", 0.185, 0.2274, 0.9273], ["O", 0.271, 0.7393, 0.5116], ["B", 0.3886, 0.2967, 0.5658], ["O", 0.7009, 0.3828, 0.8966], ["O", 0.0155, 0.2258, 0.5516], ["O", 0.8568, 0.651, 0.9076], ["O", 0.2878, 0.2645, 0.5569], ["O", 0.0916, 0.5581, 0.5546], ["O", 0.2981, 0.0035, 0.8645], ["O", 0.6842, 0.7168, 0.6532], ["O", 0.2698, 0.4033, 0.7551], ["O", 0.1244, 0.0391, 0.8755], ["O", 0.2589, 0.8183, 0.8215], ["O", 0.3771, 0.8809, 0.46], ["B", 0.3774, 0.7731, 0.9595], ["O", 0.616, 0.5501, 0.6361], ["O", 0.5914, 0.8919, 0.8161], ["B", 0.3262, 0.9296, 0.4882], ["B", 0.7019, 0.9732, 0.9131], ["O", 0.656, 0.886, 0.9197], ["O", 0.8443, 0.0505, 0.831], ["O", 0.3839, 0.352, 0.8886], ["O", 0.9621, 0.3763, 0.5182], ["O", 0.7967, 0.1462, 0.568], ["O", 0.3458, 0.8353, 0.5963], ["O", 0.4625, 0.2253, 0.5685], ["O", 0.5057, 0.6833, 0.8812], ["B", 0.0736, 0.6334, 0.5746], ["O", 0.2801, 0.2676, 0.4919], ["B", 0.7326, 0.7265, 0.8154], ["O", 0.2217, 0.0524, 0.7183], ["B", 0.8886, 0.8415, 0.9526], ["O", 0.2176, 0.4438, 0.6232], ["O", 0.5229, 0.6722, 0.6719], ["O", 0.6273, 0.7633, 0.7341], ["B", 0.9145, 0.6658, 0.6497], ["O", 0.1414, 0.397, 0.709], ["B", 0.9189, 0.4628, 0.9612], ["B", 0.449, 0.6221, 0.6924], ["B", 0.9121, 0.6492, 0.9382], ["O", 0.9015, 0.1578, 0.6223], ["O", 0.3535, 0.678, 0.8456], ["B", 0.3378, 0.7806, 0.8418], ["O", 0.3093, 0.7015, 0.9437], ["O", 0.2002, 0.1091, 0.657], ["O", 0.8578, 0.3054, 0.5916], ["O", 0.7842, 0.1764, 0.8716], ["O", 0.8891, 0.8018, 0.5535], ["B", 0.6225, 0.0948, 0.954], ["O", 0.6186, 0.4614, 0.5306], ["O", 0.0366, 0.0499, 0.6414], ["B", 0.8659, 0.243, 0.8646], ["O", 0.5334, 0.59, 0.5619], ["O", 0.1744, 0.6286, 0.9794], ["O", 0.7515, 0.7896, 0.5954], ["B", 0.4757, 0.0903, 0.9022], ["O", 0.1896, 0.1406, 0.5247], ["O", 0.0453, 0.0444, 0.5032], ["O", 0.7843, 0.4142, 0.5095], ["Y", 0.4126, 0.0273, 0.6651], ["O", 0.8771, 0.5792, 0.6335], ["B", 0.449, 0.2703, 0.8904], ["O", 0.406, 0.3968, 0.5706], ["O", 0.366, 0.9989, 0.5119]]}, "structure_after_r2scan": {"lattice_angstrom": [[13.113, 0.0, 0.0], [0.0, 13.113, 0.0], [0.0, 0.0, 36.163]], "sites_fractional": [["In", 0.0085, 0.9995, 0.4474], ["In", 0.2545, 0.2155, 0.4388], ["In", 0.037, 0.5333, 0.4507], ["In", 0.2555, 0.7489, 0.453], ["In", 0.5103, 0.9477, 0.4436], ["In", 0.7354, 0.2303, 0.4569], ["In", 0.4701, 0.4801, 0.4513], ["In", 0.8088, 0.6533, 0.4749], ["Sb", 0.1274, 0.3702, 0.4097], ["Sb", 0.3986, 0.1037, 0.4025], ["Sb", 0.1286, 0.8677, 0.4057], ["Sb", 0.3753, 0.6256, 0.4065], ["Sb", 0.6248, 0.373, 0.4127], ["Sb", 0.8657, 0.1188, 0.4087], ["Sb", 0.657, 0.8348, 0.41], ["Sb", 0.8857, 0.6201, 0.4041], ["In", 0.9952, 0.2497, 0.3638], ["In", 0.2502, 0.9989, 0.3611], ["In", 0.9999, 0.7528, 0.3604], ["In", 0.2483, 0.4982, 0.3628], ["In", 0.5045, 0.2532, 0.3622], ["In", 0.7375, 0.9871, 0.3631], ["In", 0.5063, 0.7557, 0.3628], ["In", 0.7494, 0.4972, 0.3634], ["Sb", 0.125, 0.125, 0.3173], ["Sb", 0.375, 0.375, 0.3173], ["Sb", 0.125, 0.625, 0.3173], ["Sb", 0.375, 0.875, 0.3173], ["Sb", 0.625, 0.125, 0.3173], ["Sb", 0.875, 0.375, 0.3173], ["Sb", 0.625, 0.625, 0.3173], ["Sb", 0.875, 0.875, 0.3173], ["In", 0.0, 0.0, 0.272], ["In", 0.25, 0.25, 0.272], ["In", 0.0, 0.5, 0.272], ["In", 0.25, 0.75, 0.272], ["In", 0.5, 0.0, 0.272], ["In", 0.75, 0.25, 0.272], ["In", 0.5, 0.5, 0.272], ["In", 0.75, 0.75, 0.272], ["Sb", 0.125, 0.375, 0.2266], ["Sb", 0.375, 0.125, 0.2266], ["Sb", 0.125, 0.875, 0.2266], ["Sb", 0.375, 0.625, 0.2266], ["Sb", 0.625, 0.375, 0.2266], ["Sb", 0.875, 0.125, 0.2266], ["Sb", 0.625, 0.875, 0.2266], ["Sb", 0.875, 0.625, 0.2266], ["In", 0.0, 0.25, 0.1813], ["In", 0.25, 0.0, 0.1813], ["In", 0.0, 0.75, 0.1813], ["In", 0.25, 0.5, 0.1813], ["In", 0.5, 0.25, 0.1813], ["In", 0.75, 0.0, 0.1813], ["In", 0.5, 0.75, 0.1813], ["In", 0.75, 0.5, 0.1813], ["Sb", 0.125, 0.125, 0.136], ["Sb", 0.375, 0.375, 0.136], ["Sb", 0.125, 0.625, 0.136], ["Sb", 0.375, 0.875, 0.136], ["Sb", 0.625, 0.125, 0.136], ["Sb", 0.875, 0.375, 0.136], ["Sb", 0.625, 0.625, 0.136], ["Sb", 0.875, 0.875, 0.136], ["In", 0.9964, 0.0041, 0.0875], ["In", 0.2487, 0.2506, 0.0907], ["In", 0.0034, 0.4972, 0.0921], ["In", 0.2462, 0.7547, 0.0889], ["In", 0.4965, 0.0016, 0.0918], ["In", 0.7514, 0.2501, 0.0907], ["In", 0.4944, 0.5033, 0.0919], ["In", 0.7506, 0.7549, 0.0914], ["Sb", 0.1462, 0.3958, 0.047], ["Sb", 0.3629, 0.1123, 0.0463], ["Sb", 0.1161, 0.8715, 0.0403], ["Sb", 0.375, 0.6265, 0.0458], ["Sb", 0.6199, 0.3757, 0.0489], ["Sb", 0.8832, 0.1461, 0.0414], ["Sb", 0.631, 0.8874, 0.0469], ["Sb", 0.8733, 0.6209, 0.0489], ["In", 0.0155, 0.2862, 0.0017], ["In", 0.2534, 0.9847, 0.9951], ["In", 0.0229, 0.7019, 0.0008], ["In", 0.2699, 0.5019, 0.9907], ["In", 0.5018, 0.2346, 0.0096], ["In", 0.7535, 0.0147, 0.0023], ["In", 0.5343, 0.7318, 0.0094], ["In", 0.7226, 0.5206, 0.006], ["O", 0.192, 0.1994, 0.8178], ["B", 0.1266, 0.3569, 0.6232], ["B", 0.8147, 0.5573, 0.6026], ["Y", 0.5303, 0.5997, 0.9301], ["O", 0.7155, 0.7649, 0.845], ["O", 0.9082, 0.9355, 0.8599], ["O", 0.8503, 0.9693, 0.6335], ["O", 0.9855, 0.6463, 0.6748], ["B", 0.115, 0.8409, 0.9159], ["Y", 0.423, 0.3695, 0.7693], ["O", 0.0617, 0.8459, 0.8127], ["B", 0.1942, 0.9935, 0.8896], ["B", 0.7935, 0.3898, 0.8891], ["O", 0.7158, 0.8723, 0.6596], ["B", 0.8005, 0.737, 0.5787], ["O", 0.413, 0.496, 0.961], ["B", 0.591, 0.6283, 0.6606], ["B", 0.2993, 0.3603, 0.4896], ["O", 0.3542, 0.3705, 0.458], ["O", 0.2184, 0.9014, 0.4926], ["O", 0.5117, 0.1899, 0.7629], ["O", 0.8645, 0.8994, 0.9212], ["B", 0.5791, 0.1209, 0.746], ["B", 0.1635, 0.1093, 0.6926], ["O", 0.4007, 0.884, 0.7119], ["O", 0.9847, 0.3989, 0.9633], ["O", 0.1085, 0.1686, 0.9842], ["Y", 0.5773, 0.8496, 0.8668], ["O", 0.4043, 0.4554, 0.8186], ["O", 0.662, 0.5725, 0.8977], ["O", 0.4191, 0.0571, 0.6068], ["Y", 0.2277, 0.4723, 0.5665], ["B", 0.3144, 0.8356, 0.7047], ["O", 0.4674, 0.7458, 0.9566], ["O", 0.1657, 0.8715, 0.6178], ["B", 0.8267, 0.196, 0.5906], ["B", 0.1809, 0.3994, 0.74], ["O", 0.9466, 0.5767, 0.9548], ["O", 0.275, 0.7513, 0.7217], ["O", 0.9223, 0.9054, 0.5081], ["O", 0.9493, 0.7216, 0.5036], ["B", 0.7698, 0.1733, 0.5273], ["O", 0.8118, 0.4578, 0.9662], ["B", 0.4482, 0.1208, 0.5802], ["B", 0.061, 0.2292, 0.5793], ["B", 0.0533, 0.7245, 0.5003], ["B", 0.1424, 0.8018, 0.8297], ["B", 0.3327, 0.6865, 0.5388], ["O", 0.8211, 0.4899, 0.8861], ["B", 0.376, 0.9745, 0.873], ["O", 0.7372, 0.6756, 0.7841], ["O", 0.1974, 0.8999, 0.9086], ["B", 0.174, 0.845, 0.6547], ["O", 0.9472, 0.1751, 0.857], ["B", 0.4218, 0.2515, 0.6704], ["B", 0.4769, 0.658, 0.5711], ["B", 0.447, 0.1491, 0.7895], ["O", 0.3917, 0.8742, 0.861], ["O", 0.3676, 0.2124, 0.7991], ["O", 0.9594, 0.9906, 0.7995], ["O", 0.6476, 0.5757, 0.7416], ["B", 0.8917, 0.99, 0.8285], ["B", 0.4598, 0.4041, 0.9556], ["O", 0.4187, 0.1949, 0.8849], ["B", 0.7606, 0.9639, 0.6543], ["B", 0.9873, 0.963, 0.5292], ["B", 0.7576, 0.0689, 0.8589], ["O", 0.1347, 0.5499, 0.874], ["O", 0.5927, 0.0268, 0.7616], ["O", 0.0992, 0.1483, 0.5987], ["B", 0.2048, 0.828, 0.5229], ["B", 0.4291, 0.7886, 0.6168], ["O", 0.1209, 0.7657, 0.9426], ["O", 0.7285, 0.0512, 0.671], ["O", 0.1242, 0.4524, 0.7658], ["O", 0.5492, 0.3173, 0.8804], ["O", 0.1139, 0.4151, 0.8302], ["B", 0.2459, 0.8497, 0.5921], ["O", 0.0257, 0.8519, 0.8981], ["O", 0.0964, 0.2929, 0.6517], ["O", 0.8583, 0.2134, 0.5096], ["O", 0.862, 0.3219, 0.8755], ["B", 0.1756, 0.1636, 0.9561], ["B", 0.7621, 0.5692, 0.8997], ["O", 0.6874, 0.1697, 0.5058], ["Y", 0.1031, 0.2035, 0.8662], ["B", 0.1735, 0.3456, 0.9263], ["B", 0.9378, 0.2643, 0.5267], ["B", 0.254, 0.2057, 0.5293], ["B", 0.1317, 0.6183, 0.8449], ["O", 0.1393, 0.115, 0.4631], ["B", 0.7574, 0.3654, 0.598], ["O", 0.1307, 0.3715, 0.8912], ["O", 0.9125, 0.5161, 0.4877], ["O", 0.4804, 0.7017, 0.6052], ["O", 0.2113, 0.408, 0.9504], ["O", 0.6193, 0.6192, 0.9825], ["O", 0.6913, 0.5558, 0.4885], ["O", 0.0337, 0.6981, 0.5999], ["O", 0.2458, 0.4238, 0.5097], ["B", 0.9341, 0.8966, 0.8927], ["O", 0.4761, 0.0962, 0.5453], ["Y", 0.5333, 0.4164, 0.6125], ["B", 0.0499, 0.94, 0.7964], ["B", 0.1272, 0.0937, 0.4996], ["O", 0.5541, 0.4166, 0.9357], ["B", 0.1243, 0.4827, 0.8009], ["B", 0.6643, 0.6727, 0.7533], ["O", 0.1261, 0.9796, 0.7757], ["B", 0.3963, 0.4601, 0.8549], ["O", 0.5776, 0.4108, 0.7549], ["O", 0.089, 0.7952, 0.6679], ["O", 0.1022, 0.7904, 0.5233], ["O", 0.6265, 0.1444, 0.7138], ["O", 0.3348, 0.5991, 0.6951], ["B", 0.7401, 0.7706, 0.6415], ["B", 0.8831, 0.4313, 0.5058], ["O", 0.1277, 0.7188, 0.8522], ["O", 0.701, 0.0456, 0.9422], ["O", 0.5558, 0.0033, 0.6822], ["B", 0.0955, 0.0978, 0.6304], ["O", 0.6671, 0.3306, 0.6088], ["O", 0.8417, 0.8895, 0.9864], ["B", 0.5429, 0.9935, 0.7936], ["O", 0.2598, 0.8734, 0.673], ["O", 0.4297, 0.3136, 0.9681], ["B", 0.4173, 0.6539, 0.8647], ["B", 0.6977, 0.4743, 0.5106], ["O", 0.2619, 0.0989, 0.7684], ["O", 0.5461, 0.1363, 0.9262], ["B", 0.2664, 0.1697, 0.7967], ["O", 0.4642, 0.0177, 0.8868], ["B", 0.6356, 0.0656, 0.6886], ["O", 0.8137, 0.6336, 0.5763], ["B", 0.1984, 0.7035, 0.9551], ["B", 0.077, 0.6919, 0.6784], ["B", 0.9097, 0.0572, 0.6299], ["B", 0.1264, 0.4486, 0.866], ["Y", 0.565, 0.8311, 0.6931], ["O", 0.7817, 0.7833, 0.5032], ["O", 0.4648, 0.5263, 0.505], ["B", 0.6046, 0.3652, 0.9073], ["O", 0.7769, 0.4673, 0.5922], ["O", 0.2446, 0.0874, 0.9524], ["O", 0.5379, 0.0084, 0.4937], ["O", 0.1311, 0.5852, 0.809], ["O", 0.1596, 0.6384, 0.6904], ["O", 0.456, 0.3367, 0.6606], ["O", 0.4709, 0.8519, 0.6413], ["B", 0.1222, 0.2948, 0.6881], ["O", 0.2887, 0.6206, 0.5617], ["O", 0.914, 0.7494, 0.9562], ["Y", 0.9793, 0.8554, 0.6066], ["O", 0.3879, 0.1668, 0.6816], ["O", 0.4058, 0.5516, 0.8749], ["B", 0.1861, 0.0391, 0.7548], ["O", 0.696, 0.9982, 0.8769], ["B", 0.5312, 0.5134, 0.5319], ["O", 0.4621, 0.0578, 0.8054], ["B", 0.8765, 0.8062, 0.5183], ["O", 0.4704, 0.5306, 0.7289], ["B", 0.5719, 0.5037, 0.7416], ["O", 0.1365, 0.2019, 0.706], ["B", 0.4602, 0.0356, 0.5152], ["O", 0.8504, 0.7489, 0.651], ["O", 0.4353, 0.7092, 0.5418], ["O", 0.2296, 0.8742, 0.5573], ["O", 0.0878, 0.3263, 0.5879], ["O", 0.105, 0.6663, 0.474], ["B", 0.2554, 0.6622, 0.7025], ["O", 0.9988, 0.9648, 0.5655], ["O", 0.344, 0.8664, 0.9765], ["O", 0.6165, 0.137, 0.987], ["O", 0.1693, 0.2382, 0.9272], ["O", 0.2786, 0.7431, 0.5123], ["B", 0.3764, 0.2892, 0.5756], ["O", 0.7063, 0.359, 0.9064], ["O", 0.9965, 0.209, 0.5503], ["O", 0.8161, 0.6522, 0.9147], ["O", 0.2879, 0.2418, 0.5621], ["O", 0.0716, 0.5507, 0.5578], ["O", 0.2866, 0.0222, 0.8734], ["O", 0.6625, 0.7067, 0.6604], ["O", 0.2779, 0.3727, 0.7452], ["O", 0.1122, 0.0497, 0.8854], ["O", 0.2379, 0.8445, 0.8283], ["O", 0.3681, 0.8814, 0.4592], ["B", 0.3686, 0.7803, 0.959], ["O", 0.593, 0.5374, 0.6458], ["O", 0.5666, 0.9115, 0.8122], ["B", 0.3184, 0.9335, 0.4866], ["B", 0.6836, 0.9712, 0.9142], ["O", 0.6386, 0.8841, 0.9214], ["O", 0.8015, 0.0418, 0.8257], ["O", 0.3777, 0.3717, 0.8762], ["O", 0.9573, 0.3617, 0.5161], ["O", 0.7779, 0.1426, 0.5636], ["O", 0.3299, 0.8039, 0.6055], ["O", 0.4535, 0.2278, 0.5877], ["O", 0.4985, 0.7026, 0.8784], ["B", 0.0512, 0.6251, 0.578], ["O", 0.2881, 0.2497, 0.4969], ["B", 0.7267, 0.7231, 0.8146], ["O", 0.1797, 0.0307, 0.7165], ["B", 0.8696, 0.8492, 0.9547], ["O", 0.188, 0.4356, 0.624], ["O", 0.5042, 0.659, 0.6832], ["O", 0.6277, 0.7593, 0.7414], ["B", 0.898, 0.6556, 0.6538], ["O", 0.1286, 0.3811, 0.7075], ["B", 0.9128, 0.4717, 0.9615], ["B", 0.4373, 0.5966, 0.7025], ["B", 0.89, 0.655, 0.9399], ["O", 0.8768, 0.1482, 0.6191], ["O", 0.3422, 0.7039, 0.8446], ["B", 0.3232, 0.8062, 0.8448], ["O", 0.2971, 0.7112, 0.9437], ["O", 0.1755, 0.0888, 0.655], ["O", 0.8365, 0.2996, 0.5894], ["O", 0.7717, 0.1626, 0.8736], ["O", 0.8699, 0.8005, 0.561], ["B", 0.618, 0.1085, 0.9514], ["O", 0.6137, 0.4461, 0.5317], ["O", 0.0095, 0.0381, 0.6396], ["B", 0.8613, 0.219, 0.868], ["O", 0.5208, 0.5622, 0.5669], ["O", 0.1671, 0.634, 0.9808], ["O", 0.7315, 0.7784, 0.6025], ["B", 0.4759, 0.1177, 0.8995], ["O", 0.1816, 0.1313, 0.5286], ["O", 0.0425, 0.03, 0.505], ["O", 0.7821, 0.4093, 0.5133], ["Y", 0.3967, 0.004, 0.6603], ["O", 0.8607, 0.5707, 0.6366], ["B", 0.4466, 0.2955, 0.8812], ["O", 0.3835, 0.3908, 0.5794], ["O", 0.3576, 0.0106, 0.5074]]}, "definitions": "The barrier for holes is the channel's valence edge less the insulator's, and that for electrons is the insulator's conduction edge less the channel's. By our own rule, the glass's valence edge passes over one filled level for every 20 anions, which in oxides usually puts it 0.2 to 0.7 eV under the highest, and with nitrogen can put it further. Its conduction edge passes over up to as many empty levels that are spread over fewer than ten atoms.", "notes_on_the_results": {"caveats": ["The channel has next to no gap in this calculation, and any that the real one has would lower the barrier for electrons."]}, "run_times": ["r²SCAN and HSE06 on the channel's crystal in our DFT code (8 atoms): 59 s on 16 vCPUs (AMD EPYC).", "melt, quench and vibrations of the glass with PET-MAD, 6 runs (125 atoms): 1,963 to 2,619 s each on 4 vCPUs (AMD EPYC).", "r²SCAN relaxation of the glass in our DFT code, 6 runs (125 atoms): 328 to 1,206 s each on 16 vCPUs (Intel Xeon).", "levels of the glass in our DFT code, once with HSE06 and twice with dielectric-dependent PBE0, 6 runs (125 atoms): 418 to 707 s each on 16 vCPUs (Intel Xeon).", "melt and quench of the insulator on the channel with PET-MAD, 10 runs (325 atoms): 1,484 to 2,326 s each on 16 vCPUs (AMD EPYC, Intel Xeon).", "r²SCAN relaxation of the stack in our DFT code, 10 runs (325 atoms): 506 to 1,696 s each on 16 vCPUs (AMD EPYC, Intel Xeon)."]}